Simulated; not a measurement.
{"formula": "Y3Ge5", "space_group": "Fdd2", "property": "vacancy", "of": {"defect": "Ge vacancy", "site": ["Ge", "8a", 0, 0, 0.4439], "charge": 0}, "method": {"name": "r²SCAN supercell, relaxed in a fixed cell", "program": "dft", "known_error": "In 25 pure metals the vacancy's energy was 0.3 eV from the measured one on average and up to 1.1 eV off; no alloy or metallic compound was checked, and of magnetic compounds only two oxides, whose O vacancies were 0.3 and 0.9 eV too high."}, "notes": ["It is in a supercell of 48 atoms that repeats every 11.1 Å.", "Its cell was run without spin, so no moment was looked for.", "In the compound the chemical potential of Ge is at most its element's, and wherever it is lower, the vacancy costs less by as much.", "An element's sites are numbered in the order in which the structure lists them."], "caution": "The crystal's structure or ground state is in some doubt; see the notes after the results.", "values": {"formation_energy_with_its_atom_put_in_its_element_eV": 0.51, "the_same_with_no_atom_moved_eV": 0.77, "element_as": "Ge (space group Fd-3m)", "change_of_net_moment_muB": null}, "structure": {"cell": {"a": 5.77, "b": 17.351, "c": 13.749}, "sites": [["Y", "8a", 0, 0, 0], ["Y", "16b", 0.0115, 0.1674, 0.5075], ["Ge", "8a", 0, 0, 0.4439], ["Ge", "16b", -0.0021, 0.1627, 0.0865], ["Ge", "16b", 0.0573, 0.1846, 0.9057]], "relaxed_in": "r²SCAN", "starting_structure": "a calculated one from the Materials Project"}, "ground_state": {"method": "r²SCAN", "program": "dft", "energy_above_hull_meV_per_atom": 0, "magnetic_order": "none"}, "notes_on_the_results": {"notes": ["Of the sites that DFT relaxed, the cheapest is Ge1.", "Relaxing moves the nearest atoms: 2 Ge by 0.20 Å inwards on average; 4 Y by 0.05 Å outwards on average.", "A learned potential (PET-OMat) gave DFT its first guesses, and found no other low minimum by pushing the atoms around this vacancy. Also relaxed: Ge3 from a pushed guess, 0.08 eV higher (its largest move is Ge's 1.79 Å and its shortest new contact is Ge–Ge at 2.42 Å); Ge3 from its first guess, 0.28 eV higher (its largest move is Ge's 0.28 Å); Ge2, 0.59 eV higher (its largest move is Ge's 0.49 Å).", "The remaining notes are on the crystal's structure and ground state.", "Learned potentials relaxed some other structures of this formula and put them higher, and DFT didn't calculate them, so one may still be lower."]}, "run_times": {"this_property": ["The learned potential PET-OMat, relaxations of a supercell with a vacancy (47 atoms, 3 defect positions): 36 s on 16 vCPUs (AMD EPYC).", "r²SCAN relaxation in a fixed cell, 6 runs (16 k-points): from 45 s (48 atoms, 5 steps) to 56 s (47 atoms, 6 steps) on 16 vCPUs (AMD EPYC), summing to 5.0 min.", "r²SCAN single point, 6 runs: from 23 s (47 atoms, 16 k-points) to 4.4 min (47 atoms, 192 k-points) on 16 vCPUs (AMD EPYC), summing to 10 min.", "r²SCAN single point (16 atoms, 48 k-points): 21 s on 4 vCPUs (AMD EPYC).", "Together these used 4.3 vCPU-hours.", "Its runs, timed or not, include those on the perfect crystal, but not any shared ones behind its element's energy."]}}